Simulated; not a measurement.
{"formula": "LaPd12", "space_group": "I4/mmm", "property": "Bader charges", "method": {"name": "r²SCAN, with Bader's analysis of the density", "program": "our DFT code", "known_error": "In our tests on over 100 crystals, our DFT code's and VASP's mean charges of an element differed by 0.01 e in the median, and by about 0.3 e at most, in perchlorates, where our DFT code's match a calculation with all the electrons."}, "notes": ["Sites are numbered by element in the order of the structure's list, and are given only where an element's atoms differ by 0.05 e or more.", "A Bader charge is not an oxidation state: in a salt it's usually smaller, and in an alloy it also counts how the atoms share the space.", "Our own script averages the atoms' charges, and gives any maximum of the density on a bond between two like atoms of a non-metal or metalloid to those atoms.", "Electrons between the atoms, as in an electride, count as an atom's unless the density has a maximum there."], "structure": {"cell": {"a": 9.068, "c": 5.243}, "sites": [["La", "2a", 0, 0, 0], ["Pd", "8f", 0.25, 0.25, 0.25], ["Pd", "8i", 0.3519, 0, 0], ["Pd", "8j", 0.2797, 0.5, 0]], "relaxed_in": "r²SCAN", "starting_structure": "a calculated one from the Alexandria database"}, "values": {"mean_charges_e": {"La": 1.74, "Pd": -0.14}, "charges_of_unlike_sites_e": {"Pd1": -0.14, "Pd2": -0.1, "Pd3": -0.19}, "mean_basin_volumes_Å3": {"La": 20.3, "Pd": 16.3}}, "ground_state": {"method": "r²SCAN", "program": "our DFT code", "energy_above_hull_meV_per_atom": 27, "magnetic_order": "none"}, "run_times": {"this_property": ["Our DFT code, r²SCAN single point with Bader charges (13 atoms, 384 k-points): 51 s on 4 vCPUs (Intel Xeon)."]}}